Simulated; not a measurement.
{"formula": "AgSbTe2", "space_group": "P4/mmm", "property": "relaxed structure and formation energy", "method": {"name": "r²SCAN+rVV10", "program": "dft", "known_error": "On compounds with a large volume per atom in our tests, it missed measured formation enthalpies by 0.06 eV per atom and volumes by 1.7% on average. Its competing phases and elements may have used any of our builds. Put on one zero, their energies agreed within 0.13 meV per atom in nine of ten, but about one magnetic run in fifty ended in another state."}, "notes": ["A learned potential took the relaxation's first steps, and DFT finished it. No distortion of lower symmetry was looked for, except any that an order of spins or orbitals brings, so the crystal may be unstable against one.", "The values with spin–orbit coupling rest on a further run, with no atom moved. All the others leave it out.", "The hull is built from a list of measured and predicted phases of these elements, in the same method. Most of those were relaxed by a learned potential and then loosely by DFT, which in a few left the potential's cell as it was.", "In our tests the cohesive energies of 22 transition metals missed by 0.4 eV per atom on average, and a compound carries its elements' errors in proportion.", "The states at the Fermi level are averaged over about 0.1 eV.", "A label such as Te1 counts that element's sites, in the structure's order.", "The formation energy is relative to fcc Ag, rhombohedral Sb and trigonal Te.", "The relaxed crystal is itself among the listed phases, one from the Materials Project."], "values": {"formation_energy_eV_per_atom": -0.043, "energy_above_hull_meV_per_atom": 67, "cohesive_energy_eV_per_atom": 2.79, "band_gap_eV": 0.0, "states_at_fermi_level_per_eV_per_atom": 0.35, "unenhanced_sommerfeld_coefficient_mJ_per_K2_per_mol_of_atoms": 0.83, "density_g_per_cm3": 7.26, "volume_Å3_per_atom": 27.71, "magnetic_order": "none", "formation_energy_with_spin_orbit_eV_per_atom": -0.039, "band_gap_with_spin_orbit_eV": 0.0, "states_at_fermi_level_with_spin_orbit_per_eV_per_atom": 0.35, "dimensions_of_bonding": 3, "is_polar": false, "nearest_neighbours_Å": {"Ag–Te": 3.01, "Sb–Te": 3.01}, "neighbours": {"Ag": "6 Te (2 at 3.01 and 4 at 3.04 Å) [AgTe₆ octahedron]", "Sb": "6 Te (2 at 3.01 and 4 at 3.04 Å) [SbTe₆ octahedron]", "Te1": "2 Ag at 3.01 Å and 4 Sb at 3.04 Å", "Te2": "2 Sb at 3.01 Å and 4 Ag at 3.04 Å"}, "lowest_mixture_of_other_formulas": [{"formula": "Sb2Te3", "space_group": "R-3m", "share_of_atoms": 0.625, "formation_energy_eV_per_atom": -0.128, "structure_is_from": "the Materials Project"}, {"formula": "Ag2Te", "space_group": "P2_1/c", "share_of_atoms": 0.375, "formation_energy_eV_per_atom": -0.081, "structure_is_from": "the Materials Project"}], "energy_above_that_mixture_meV_per_atom": 67}, "measured": ["Measured on AgSbTe2 (Fm-3m): band gap 0.01 eV (very narrow gap, indirect).", "Measured on AgSbTe2 (alloy, Fm-3m): band gap 0.38 eV (infrared diffuse reflectance edge).", "Measured on AgSbTe2 (Fm-3m): density 7.12 g/cm³ (composition may be Ag19Sb29Te52).", "Measured on AgSbTe2 (Fm-3m): density 7.12 g/cm³ (composition possibly Ag19Sb29Te52).", "Measured on AgSbTe2 (Fm-3m): formation enthalpy -44.5 kJ/mol (298 K, EMF).", "Measured on AgSbTe2 (Fm-3m): formation enthalpy -44.5 kJ/mol, or -0.115 eV/atom (298 K, EMF).", "Measured: volume 27.91 Å³/atom (293 K, diffraction)."], "structure": {"cell": {"a": 4.294, "c": 6.012}, "sites": [["Ag", "1a", 0, 0, 0], ["Sb", "1d", 0.5, 0.5, 0.5], ["Te", "1b", 0, 0, 0.5], ["Te", "1c", 0.5, 0.5, 0]], "relaxed_in": "r²SCAN+rVV10", "before_relaxation": {"source": "a calculated one from the Materials Project", "space_group": "P4/mmm", "cell": {"a": 4.349, "c": 6.061}, "sites": [["Ag", "1a", 0, 0, 0], ["Sb", "1d", 0.5, 0.5, 0.5], ["Te", "1b", 0, 0, 0.5], ["Te", "1c", 0.5, 0.5, 0]]}}, "notes_on_the_results": {"notes": ["Through its 6 Te, Ag shares edges with 4 Ag and 8 Sb, and corners with 6 Ag (Ag–Te–Ag 180°). Through its 6 Te, Sb shares edges with 8 Ag and 4 Sb, and corners with 6 Sb (Sb–Te–Sb 180°).", "Another structure of this formula, one from the Materials Project in space group R-3m, lies 57 meV per atom below the crystal. That structure has a formation energy of −0.100 eV per atom and 27.7 Å³ per atom, and is listed with 4 atoms in its primitive cell. On its own mesh of k-points, that structure's gap is zero in r²SCAN+rVV10. The Materials Project or the COD lists a sample in that space group.", "No lower state came from starting with parallel or opposed spins."]}, "run_times": {"relaxation_and_ground_state": ["r²SCAN+rVV10 single point, 10 runs: from 5 s (4 atoms, 256 k-points, light settings) to 13 s (8 atoms, 128 k-points, spin-polarised, light settings) on 4 vCPUs (AMD EPYC), summing to 91 s.", "r²SCAN+rVV10 relaxation (4 atoms, 360 k-points, 4 steps): 8 s on 4 vCPUs (AMD EPYC).", "r²SCAN+rVV10 relaxation (4 atoms, 1,936 k-points, 6 steps): 14 s on 16 vCPUs (AMD EPYC).", "r²SCAN+rVV10 single point with band energies (4 atoms, 392 k-points, bands at 193 k-points): 12 s on 4 vCPUs (AMD EPYC).", "r²SCAN+rVV10 single point with density of states (4 atoms, 1,372 k-points): 14 s on 4 vCPUs (AMD EPYC).", "r²SCAN+rVV10+SOC single point with density of states (4 atoms, 1,372 k-points): 15 s on 16 vCPUs (AMD EPYC).", "Together these used 16 vCPU-minutes."]}}